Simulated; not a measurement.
{"formula": "Zn2SiO4", "space_group": "R-3", "property": "relaxed structure and formation energy", "method": {"name": "r²SCAN", "program": "dft", "known_error": "On oxides and halides in our tests, it missed measured formation enthalpies by 0.07 eV per atom and volumes by 1% on average. Its competing phases and elements may have used one too. Put on one zero, their energies agreed within 0.13 meV per atom in nine of ten, but about one magnetic run in fifty ended in another state."}, "notes": ["A learned potential took the relaxation's first steps, and DFT finished it. No distortion of lower symmetry was looked for, except any that an order of spins or orbitals brings, so the crystal may be unstable against one.", "The hull is built from a list of measured and predicted phases of these elements, in the same method. Most of those were relaxed by a learned potential and then loosely by DFT, which in a few left the potential's cell as it was.", "A label such as Zn1 counts that element's sites, in the structure's order.", "The formation energy is relative to hcp Zn, diamond Si and O₂ molecules.", "The gap in r²SCAN is typically 20 to 30% too narrow, by our tests."], "values": {"formation_energy_eV_per_atom": -2.263, "energy_above_hull_meV_per_atom": 0, "cohesive_energy_eV_per_atom": 4.97, "band_gap_eV": 3.49, "gap_is_direct": true, "least_direct_gap_eV": 3.49, "density_g_per_cm3": 4.26, "volume_Å3_per_atom": 12.41, "magnetic_order": "none", "dimensions_of_bonding": 3, "is_polar": false, "nearest_neighbours_Å": {"Si–O": 1.63, "Zn–O": 1.94}, "neighbours": {"Zn1 and Zn2": "4 O at 1.94 to 1.98 Å [ZnO₄ tetrahedron, angles 104 to 117°]", "Si": "4 O (2 at 1.63 and 2 at 1.64 Å) [SiO₄ tetrahedron]", "O1, O2, O3 and O4": "1 Si at 1.63 to 1.64 Å and 2 Zn at 1.94 to 1.98 Å"}, "shortest_distances_of_other_pairs_Å": {"Zn–Si": 3.09, "Zn–Zn": 3.1}, "lowest_mixture_of_other_formulas": [{"formula": "ZnO", "space_group": "P6_3mc", "share_of_atoms": 0.571, "formation_energy_eV_per_atom": -1.636, "structure_is_from": "the Materials Project"}, {"formula": "SiO2", "space_group": "P3_221", "share_of_atoms": 0.429, "formation_energy_eV_per_atom": -3.021, "structure_is_from": "the Materials Project"}], "energy_above_that_mixture_meV_per_atom": -33}, "measured": ["Measured at an unlisted temperature: a = 13.948 Å and c = 9.315 Å (Klaska et al., Acta Crystallographica B, 1978; COD 9007627). The relaxed volume is 0.4% smaller. In the measured cell, the relaxed fractional coordinates put every atom within 0.03 Å of its measured place.", "The measured enthalpy of formation is −2.433 eV per atom, at room temperature, taken here to be of the form with space group R-3 (quoted by Friedrich et al., arXiv:1811.08952, 2018).", "The measured hardness is 6.6 GPa, a Vickers hardness, under 10 N, by indentation (Dai et al., Journal of Advanced Ceramics, 2022).", "The measured melting point is 1785 K (quoted by Kracek, Geological Survey Bulletin 1144-D, 1963).", "The measured heat capacity is 17.61 J/(K·mol of atoms), at 298 K (quoted by the CRC Handbook of Chemistry and Physics, 2000).", "The measured standard entropy is 18.77 J/(K·mol of atoms), at 298 K (quoted by the CRC Handbook of Chemistry and Physics, 2000).", "The measured static permittivity is 6.6, on a polycrystal (quoted by Kamutzki et al., arXiv:2104.06727, 2021).", "The measured refractive index is 1.719, for light polarised along c, for white light, by the immersion method, on grains (Swanson et al., NBS Circular 539, 1957).", "The measured refractive index is 1.691, for light polarised in the basal plane, for white light, by the immersion method, on grains (Swanson et al., NBS Circular 539, 1957).", "A measured enthalpy of formation is usually for about 298 K, and from the elements in their standard states. It includes zero-point motion and the heat that the compound and its elements take up from 0 K, which a calculated formation energy leaves out.", "Measured: band gap 5.4 eV (willemite).", "Measured: density 4 g/cm³ (willemite, specific gravity).", "Measured: formation enthalpy -1642 kJ/mol, or -2.431 eV/atom (trigonal).", "Measured: formation enthalpy -1642 kJ/mol (trigonal).", "Measured: formation enthalpy -1636.7 kJ/mol (298 K).", "Measured: volume 12.46 Å³/atom (diffraction).", "Measured: volume 12.42 Å³/atom (diffraction)."], "structure": {"cell": {"a": 13.942, "c": 9.289}, "sites": [["Zn", "18f", 0.0171, 0.2094, 0.0844], ["Zn", "18f", 0.0222, 0.2145, 0.4183], ["Si", "18f", 0.0155, 0.2114, 0.7504], ["O", "18f", 0.0036, 0.3219, 0.7488], ["O", "18f", 0.077, 0.2057, 0.8965], ["O", "18f", 0.082, 0.2079, 0.6068], ["O", "18f", 0.105, 0.2156, 0.25]], "relaxed_in": "r²SCAN", "before_relaxation": {"source": "a measured one from the Crystallography Open Database", "space_group": "R-3", "cell": {"a": 13.948, "c": 9.315}, "sites": [["Zn", "18f", 0.0174, 0.2091, 0.0846], ["Zn", "18f", 0.0231, 0.215, 0.4186], ["Si", "18f", 0.0161, 0.2116, 0.7506], ["O", "18f", 0.0042, 0.322, 0.751], ["O", "18f", 0.0773, 0.2056, 0.8964], ["O", "18f", 0.0836, 0.2092, 0.6074], ["O", "18f", 0.106, 0.2164, 0.2505]]}}, "notes_on_the_results": {"notes": ["Through its 4 O, each Zn shares corners with 4 Zn (Zn–O–Zn 106 to 112°) and 4 Si. Through its 4 O, Si shares corners with 8 Zn.", "Another structure of this formula, a measured one (COD 1544331) in space group Pnma, lies 14 meV per atom above the crystal.", "The relaxed crystal is itself among the listed phases, one from the Materials Project, and the Materials Project or the COD lists a sample in its space group.", "No moments survive from a start with parallel spins.", "The band gap is direct, at Γ."]}, "run_times": {"relaxation_and_ground_state": ["The learned potential PET-MAD, first guess at the structure, which DFT may not use (42 atoms): 16 s on 4 vCPUs (AMD EPYC).", "r²SCAN single point (42 atoms, 3×3×3 k-mesh, spin-polarised): 31 s on 4 vCPUs (Intel Xeon 6975P-C).", "r²SCAN single point (42 atoms, 100 k-points): 16 s on 16 vCPUs (AMD EPYC).", "r²SCAN relaxation (42 atoms, 3×3×3 k-mesh, 4 steps): 18 s on 4 vCPUs (AMD EPYC 9R45).", "r²SCAN single point with band energies, 2 runs (42 atoms, 3×3×3 k-mesh): 17 s (bands at 3 k-points) and 32 s (bands at 47 k-points) on 4 vCPUs.", "Together these used 12 vCPU-minutes."]}}